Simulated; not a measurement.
{"series": "Core levels of the products of the adsorption of the compounds MMe3 on bare C54-TiSi₂(001)", "what_changes": "the central atom M", "about": "These values are gathered from the members' own records, and the series may have further members that aren't given here. A pair of members is compared in the methods that have both. The methods disagree on it if two put it in opposite orders, each by more than any stated margin, and it's otherwise too close to tell if one is within that margin. Signs are counted likewise. A percentage is null where the mean size is within the margin. Agreement between methods doesn't show that they're right.", "quantities": [{"quantity": "shift of the named atom's line from the free molecule's, in eV", "methods_and_checks": ["Plane-wave PAW DFT in VASP 6.6.1, as the difference of total energies with and without a core hole, corrected on a surface for the hole's periodic images. Each functional takes the same structure, which r²SCAN+rVV10 in our DFT code relaxed, mostly from a learned potential's proposal. Each element's binding energies are tied to one measured line, so the functionals' agreement on their size shows little, and it's their changes between members that test them. The runs have a frozen core, and on our test molecules r²SCAN's 2p shifts of Al, Si, P and S were on average 6 to 7% larger than all-electron PySCF's, by up to 0.6 eV, and some metals' were off by as large a share or more. A small shift whose initial- and final-state parts nearly cancel can be off by a larger one. A member with unlike atoms of an element gives the sort that its note names. Unless the quantity names an element, that atom can be of another element from one member to the next, as the one that binds comes first. Outside metals each face has its own zero, its vacuum level, so a change of binding energy between faces includes that of their potentials, and spectra wouldn't show it as it stands. Members can differ in their site and coverage, and their own records have the known errors."], "members": [{"member": "GaMe3", "note": "2p3/2 of Ga in C2H6Ga, bonded to 2 C, and to 2 Si and 2 Ti of the surface; counted from free GaMe3's Ga bonded to 3 C; its sort is unchecked against measurements", "r²SCAN": -2.7, "RPBE": -2.7, "PBEsol": -2.59}, {"member": "InMe3", "note": "3d5/2 of In in C2H6In, bonded to 2 C, and to 2 Si and 2 Ti of the surface; counted from free InMe3's In bonded to 3 C; its sort is unchecked against measurements", "r²SCAN": -2.6, "RPBE": -2.61, "PBEsol": -2.51}], "agreement": {"margin": 0.1, "all methods": {"on_each_member's_sign": {"agree": 2, "disagree": 0}, "on_each_pair's_order": {"agree": 0, "disagree": 0, "too_close_to_tell": 1}}, "RPBE against r²SCAN": {"on_each_member's_sign": {"agree": 2, "disagree": 0}, "on_each_pair's_order": {"agree": 0, "disagree": 0, "too_close_to_tell": 1}, "mean_difference": -0.005, "mean_absolute_difference_as_percent_of_the_mean_size": 0.2, "mean_absolute_difference_in_changes_between_members_as_percent_of_their_mean_size": 10.0}, "PBEsol against r²SCAN": {"on_each_member's_sign": {"agree": 2, "disagree": 0}, "on_each_pair's_order": {"agree": 0, "disagree": 0, "too_close_to_tell": 1}, "mean_difference": 0.1, "mean_absolute_difference_as_percent_of_the_mean_size": 3.8, "mean_absolute_difference_in_changes_between_members_as_percent_of_their_mean_size": 20.0}}}, {"quantity": "C 1s binding energy from the Fermi level, in eV", "methods_and_checks": ["Plane-wave PAW DFT in VASP 6.6.1, as the difference of total energies with and without a core hole, corrected on a surface for the hole's periodic images. Each functional takes the same structure, which r²SCAN+rVV10 in our DFT code relaxed, mostly from a learned potential's proposal. Each element's binding energies are tied to one measured line, so the functionals' agreement on their size shows little, and it's their changes between members that test them. The runs have a frozen core, and on our test molecules r²SCAN's 2p shifts of Al, Si, P and S were on average 6 to 7% larger than all-electron PySCF's, by up to 0.6 eV, and some metals' were off by as large a share or more. A small shift whose initial- and final-state parts nearly cancel can be off by a larger one. A member with unlike atoms of an element gives the sort that its note names. Unless the quantity names an element, that atom can be of another element from one member to the next, as the one that binds comes first. Outside metals each face has its own zero, its vacuum level, so a change of binding energy between faces includes that of their potentials, and spectra wouldn't show it as it stands. Members can differ in their site and coverage, and their own records have the known errors."], "members": [{"member": "GaMe3", "note": "1s of C in CH3, bonded to 3 H, and to Si and Ti of the surface; its sort is unchecked against measurements", "r²SCAN": 284.42, "RPBE": 284.4, "PBEsol": 284.44}, {"member": "InMe3", "note": "1s of C in CH3, bonded to 3 H, and to Si of the surface; its sort is unchecked against measurements", "r²SCAN": 284.16, "RPBE": 284.16, "PBEsol": 284.18}], "agreement": {"margin": 0.1, "all methods": {"on_each_member's_sign": {"agree": 2, "disagree": 0}, "on_each_pair's_order": {"agree": 1, "disagree": 0}}, "RPBE against r²SCAN": {"on_each_member's_sign": {"agree": 2, "disagree": 0}, "on_each_pair's_order": {"agree": 1, "disagree": 0}, "mean_difference": -0.01, "mean_absolute_difference_as_percent_of_the_mean_size": 0.0, "mean_absolute_difference_in_changes_between_members_as_percent_of_their_mean_size": 7.7}, "PBEsol against r²SCAN": {"on_each_member's_sign": {"agree": 2, "disagree": 0}, "on_each_pair's_order": {"agree": 1, "disagree": 0}, "mean_difference": 0.02, "mean_absolute_difference_as_percent_of_the_mean_size": 0.0, "mean_absolute_difference_in_changes_between_members_as_percent_of_their_mean_size": 0.0}}}, {"quantity": "shift from the substrate's own line, of a surface atom that the species has changed, in eV", "methods_and_checks": ["Plane-wave PAW DFT in VASP 6.6.1, as the difference of total energies with and without a core hole, corrected on a surface for the hole's periodic images. Each functional takes the same structure, which r²SCAN+rVV10 in our DFT code relaxed, mostly from a learned potential's proposal. Each element's binding energies are tied to one measured line, so the functionals' agreement on their size shows little, and it's their changes between members that test them. The runs have a frozen core, and on our test molecules r²SCAN's 2p shifts of Al, Si, P and S were on average 6 to 7% larger than all-electron PySCF's, by up to 0.6 eV, and some metals' were off by as large a share or more. A small shift whose initial- and final-state parts nearly cancel can be off by a larger one. A member with unlike atoms of an element gives the sort that its note names. Unless the quantity names an element, that atom can be of another element from one member to the next, as the one that binds comes first. Outside metals each face has its own zero, its vacuum level, so a change of binding energy between faces includes that of their potentials, and spectra wouldn't show it as it stands. Members can differ in their site and coverage, and their own records have the known errors."], "members": [{"member": "GaMe3", "note": "2p3/2 of surface Ti bonded to 8 Si, and to C of the species; its sort is unchecked against measurements", "r²SCAN": 0.33, "RPBE": 0.3, "PBEsol": 0.3}, {"member": "InMe3", "note": "2p3/2 of surface Ti bonded to H and 8 Si, and to C and In of the species; its sort is unchecked against measurements", "r²SCAN": 0.68, "RPBE": 0.63, "PBEsol": 0.64}], "agreement": {"margin": 0.1, "all methods": {"on_each_member's_sign": {"agree": 2, "disagree": 0}, "on_each_pair's_order": {"agree": 1, "disagree": 0}}, "RPBE against r²SCAN": {"on_each_member's_sign": {"agree": 2, "disagree": 0}, "on_each_pair's_order": {"agree": 1, "disagree": 0}, "mean_difference": -0.04, "mean_absolute_difference_as_percent_of_the_mean_size": 7.9, "mean_absolute_difference_in_changes_between_members_as_percent_of_their_mean_size": 5.7}, "PBEsol against r²SCAN": {"on_each_member's_sign": {"agree": 2, "disagree": 0}, "on_each_pair's_order": {"agree": 1, "disagree": 0}, "mean_difference": -0.035, "mean_absolute_difference_as_percent_of_the_mean_size": 6.9, "mean_absolute_difference_in_changes_between_members_as_percent_of_their_mean_size": 2.9}}}]}